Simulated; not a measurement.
{"formula": "Sc2Ni3Zn", "space_group": "P6_3/mmc", "property": "orbital make-up of the electronic states", "method": {"name": "r²SCAN, with Löwdin's projections of the states", "program": "our DFT code", "known_error": "In our tests on 61 crystals, our DFT code and VASP agreed within 0.05 eV on a centre and 1 point on a share nine times in ten, but another choice of orbitals often changes a share by 10 to 60% of itself, and typically moves a centre by 0.1 eV, or by 0.3 for an early metal's d and 0.7 for a metal's p."}, "notes": ["Our DFT code projects the states on free atoms' orbitals, made orthogonal by Löwdin's method, and our own script averages over energy, so counts and shares are approximate.", "A shell's centre is the mean energy of the middle 80% of its filled states, over all its element's atoms, and its marks are the means around their 10% and 90% points. Its count includes its share of the bonds, so a formally empty shell has one too.", "In our tests against measurement (in arXiv:1505.05245 and arXiv:2007.11150), r²SCAN put the d states of Zn and Cd 1.6 to 3.2 eV too high.", "Energies are from the Fermi level, and states are counted down to −12 eV, or −17 for Sc 3d and Zn 3d. A shell may have gaps between its marks, so its centre is a mean and needn't be a level. Weight in a distant band can pull a mark far out, and the centre too.", "Densities of states are of both spins, and are converged to about 5%, except beside narrow peaks and in dips. Those at the Fermi level are averaged over about 0.1 eV, so beside a steep edge they take in its tail.", "The rest of the states lies in shells that aren't named, such as most elements' outer s, or in no orbital, as between the atoms. Most metals' empty p shells aren't projected on, so their neighbours' counts and shares take in part of that weight.", "The d shell of Sc is wide enough to take in part of the neighbours' states, so its weight in the filled states and at the Fermi level can be too high."], "structure": {"cell": {"a": 4.997, "c": 7.797}, "sites": [["Sc", "4f", "1/3", "2/3", 0.0608], ["Ni", "6h", 0.8296, 0.6592, 0.25], ["Zn", "2a", 0, 0, 0]], "relaxed_in": "r²SCAN", "starting_structure": "a calculated one from the Alexandria database"}, "values": {"filled_shells": {"Sc 3d": {"electrons_per_atom": 2.0, "centre_eV": -2.19, "lower_mark_eV": -4.7, "upper_mark_eV": -0.4}, "Ni 3d": {"electrons_per_atom": 8.9, "centre_eV": -2.09, "lower_mark_eV": -3.3, "upper_mark_eV": -1.0}, "Zn 3d": {"electrons_per_atom": 9.9, "centre_eV": -7.44, "lower_mark_eV": -7.6, "upper_mark_eV": -7.3}}, "states_at_the_fermi_level_per_eV_per_atom": 0.6, "mean_states_per_eV_per_atom_in_ranges_from_the_fermi_level": {"−1.5 to 0 eV": 1.05, "−0.3 to 0 eV": 0.52, "0 to 0.3 eV": 0.68, "0 to 1.5 eV": 1.04}, "shares_at_the_fermi_level_percent": {"Ni 3d": 36, "Sc 3d": 35, "the rest": 29}, "states_at_the_fermi_level_per_eV_per_atom_of_its_element": {"Sc 3d": 0.62, "Ni 3d": 0.43, "Zn 3d": 0.015}}, "ground_state": {"method": "r²SCAN", "program": "our DFT code", "energy_above_hull_meV_per_atom": 1, "magnetic_order": "none"}, "notes_on_the_results": {"notes": ["Within 1.5 eV of the Fermi level the density of states, per eV and atom and averaged over about 0.1 eV, is highest (2.47) at −1.15 eV. It stays above half of that from −1.33 to −0.98 eV. Within 1.5 eV of the Fermi level it is lowest (0.48) at −0.30 eV."]}, "run_times": {"this_property": ["Our DFT code, r²SCAN single point with density of states (12 atoms, 320 k-points, 2,025-point k-mesh for the density of states): 15 s on 16 vCPUs (AMD EPYC)."]}}